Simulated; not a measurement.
{"material": "monolayer WSi₂N₄ on TiS₂", "family": "contacts to monolayer semiconductors", "design": {"channel": "WSi2N4", "contact": "TiS2", "face": null}, "system": "monolayer WSi₂N₄ on TiS₂", "channel": "WSi₂N₄", "contact": "TiS₂", "contact_structure": "1T", "contact_face": "(0001)", "method": "One unstrained sheet on a slab of the contact, relaxed in r²SCAN+rVV10 by our DFT code, with 0.1 eV of Gaussian smearing, from a structure that the learned potential PET-MAD had chosen and relaxed. The free sheet's HSE06 band edges, with spin–orbit shifts from r²SCAN in VASP, are placed by the electrostatic potential at the sheet's innermost atoms. The values are the cells' weighted mean.", "check_against_measurements": {"summary": "Against published spectra of 18 monolayers on clean conductors (such as those of Bruix et al.), hole barriers were 0.20 eV off (root mean square, and 0.64 at worst), and the change from one channel to another 0.13 eV off, while three monolayer transistors' electron barriers (Xing et al. and Liu et al.) were 0.16 to 0.63 eV under the calculated ones. The change from one contact to another is much less sure: in those spectra it was 0.23 eV off, no better than predicting no change (0.20), and in devices, mostly of thicker flakes that were calculated as one sheet, it was 0.34 eV off against 0.42, a gain that rests on one laboratory's series, with only 5 of 14 large calculated changes measured at half their size or more. One more measured contact gave no result, as its relaxation didn't settle. A later comparison, with one spectrum each of MoSSe, WSSe, PtTe₂, phosphorene, arsenene and PbI₂ (such as that of Sakano et al.), was worse: their hole barriers were 0.38 eV off (0.73 for phosphorene), and a change of channel 0.41 eV, against 0.73 for predicting none. Beyond those, only the dichalcogenides of Mo and W, PtSe₂, InSe and GaSe were compared. The other properties, the metallic compounds and most of the other contacts weren't.", "properties": {"electron barrier": {"bar": "missed, with an error of 0.23 eV in a change of contact in spectra, against 0.20 for predicting no change, though it met the bar in devices and, over all the spectra, for a change of channel", "least_change_taken_as_resolved": "0.45 eV"}, "hole barrier": {"bar": "missed, with an error of 0.23 eV in a change of contact in spectra, against 0.20 for predicting no change, though it met the bar in devices and, over all the spectra, for a change of channel", "least_change_taken_as_resolved": "0.45 eV"}}, "failed": {"a barrier's change between two contacts, against spectra": "an error in a change of 0.23 eV, against a bar of 0.40 and 0.20 for predicting no change, though it beat that against devices"}}, "limits": "This is an ideal, clean and static contact to an undoped sheet, unlike a metal that is evaporated straight onto one. The free sheet's edges are moved rigidly, which leaves out the contact's screening of the gap and the mixing of their states. Barriers read from transistors can be far lower. Only pure Fe, Co and Ni have spin, and no charge density wave is looked for, though a contact's free top layer can relax into one. The sheet can shift one thin slab's work function by up to about 0.3 eV.", "definitions": "The electron barrier is the sheet's conduction edge less the Fermi level, and the hole barrier the Fermi level less its valence edge. The spacing is between the two facing planes of atoms. The work of separation parts the two without letting either relax.", "free_sheet": {"structure": "MoSi₂N₄ type (α₁)", "lattice_A": [2.892, 2.892], "ionisation_energy_eV": 5.548, "electron_affinity_eV": 2.854}, "values": {"electron_barrier_eV": 2.347, "hole_barrier_eV": 0.347, "work_function_of_slab_underside_eV": 5.91, "vacuum_level_change_on_adding_sheet_eV": -0.713, "rigid_work_of_separation_J_per_m2": 0.306, "spacing_between_outer_planes_A": 3.312}, "cells": [{"contact_thickness": "2 layers", "contact_strains": [-0.0209, -0.0209], "area_A2": 28.97, "weight": 0.477, "values": {"electron_barrier_eV": 2.348, "hole_barrier_eV": 0.346, "work_function_of_slab_underside_eV": 5.908, "vacuum_level_change_on_adding_sheet_eV": -0.716, "rigid_work_of_separation_J_per_m2": 0.309, "spacing_between_outer_planes_A": 3.369}, "largest_force_eV_per_A": 0.031, "structure_from_learned_potential": {"cell_A": [[5.784, 0.0, 0.0], [-2.892, 5.009, 0.0], [0.0, 0.0, 33.285]], "symbols": ["W", "N", "Si", "N", "N", "Si", "N", "W", "N", "Si", "N", "N", "Si", "N", "W", "N", "Si", "N", "N", "Si", "N", "W", "N", "Si", "N", "N", "Si", "N", "S", "S", "S", "Ti", "Ti", "Ti", "S", "S", "S", "S", "S", "S", "Ti", "Ti", "Ti", "S", "S", "S"], "positions_A": [[4.758, 0.013, 22.78], [4.757, 1.683, 24.051], [4.756, 1.68, 25.776], [6.202, 0.846, 26.285], [4.758, 1.683, 21.514], [4.761, 1.684, 19.777], [6.208, 0.853, 19.294], [3.312, 2.518, 22.78], [3.311, 4.187, 24.051], [3.31, 4.184, 25.776], [4.757, 3.35, 26.285], [3.311, 4.188, 21.514], [3.312, 4.19, 19.777], [4.756, 3.353, 19.293], [7.65, 0.013, 22.78], [7.649, 1.682, 24.051], [7.648, 1.68, 25.776], [9.094, 0.846, 26.285], [7.651, 1.684, 21.514], [7.655, 1.685, 19.777], [9.1, 0.846, 19.294], [6.204, 2.517, 22.78], [6.203, 4.187, 24.051], [6.202, 4.184, 25.776], [7.648, 3.35, 26.285], [6.204, 4.186, 21.514], [6.206, 4.185, 19.777], [7.652, 3.354, 19.288], [-0.043, 0.011, 15.994], [2.849, 1.686, 15.994], [-0.039, 3.353, 15.994], [0.927, 1.681, 14.552], [-1.966, 3.351, 14.552], [3.818, 0.011, 14.552], [-1.006, 1.682, 13.114], [1.886, 3.352, 13.112], [1.886, 0.013, 13.112], [0.0, 0.0, 9.884], [2.892, 1.67, 9.884], [0.0, 3.339, 9.884], [0.964, 1.67, 8.444], [-1.928, 3.339, 8.444], [3.856, 0.0, 8.444], [-0.964, 1.67, 7.0], [1.928, 3.339, 7.0], [1.928, 0.0, 7.0]]}, "structure_after_dft": {"cell_A": [[5.784, 0.0, 0.0], [-2.892, 5.009, 0.0], [0.0, 0.0, 33.285]], "symbols": ["W", "N", "Si", "N", "N", "Si", "N", "W", "N", "Si", "N", "N", "Si", "N", "W", "N", "Si", "N", "N", "Si", "N", "W", "N", "Si", "N", "N", "Si", "N", "S", "S", "S", "Ti", "Ti", "Ti", "S", "S", "S", "S", "S", "S", "Ti", "Ti", "Ti", "S", "S", "S"], "positions_A": [[4.749, 0.003, 22.769], [4.749, 1.672, 24.018], [4.748, 1.672, 25.752], [6.194, 0.837, 26.246], [4.749, 1.673, 21.52], [4.75, 1.674, 19.782], [6.197, 0.841, 19.298], [3.303, 2.507, 22.769], [3.303, 4.177, 24.018], [3.302, 4.176, 25.752], [4.748, 3.341, 26.246], [3.302, 4.177, 21.52], [3.304, 4.18, 19.782], [4.749, 3.344, 19.297], [7.641, 0.003, 22.768], [7.641, 1.672, 24.018], [7.64, 1.672, 25.752], [9.086, 0.837, 26.246], [7.641, 1.673, 21.52], [7.643, 1.675, 19.782], [9.089, 0.838, 19.297], [6.195, 2.507, 22.769], [6.195, 4.176, 24.018], [6.194, 4.176, 25.752], [7.64, 3.341, 26.246], [6.195, 4.176, 21.52], [6.196, 4.178, 19.781], [7.642, 3.344, 19.293], [-0.038, 0.01, 15.927], [2.855, 1.684, 15.928], [-0.034, 3.35, 15.928], [0.929, 1.681, 14.487], [-1.964, 3.351, 14.486], [3.82, 0.011, 14.486], [-1.0, 1.681, 13.052], [1.892, 3.35, 13.05], [1.892, 0.011, 13.051], [0.0, 0.0, 9.985], [2.892, 1.67, 9.985], [0.0, 3.339, 9.985], [0.964, 1.67, 8.549], [-1.928, 3.339, 8.549], [3.856, 0.0, 8.549], [-0.964, 1.67, 7.11], [1.928, 3.339, 7.11], [1.928, 0.0, 7.11]]}}, {"contact_thickness": "2 layers", "contact_strains": [0.0191, 0.0191], "area_A2": 94.15, "weight": 0.522, "values": {"electron_barrier_eV": 2.346, "hole_barrier_eV": 0.349, "work_function_of_slab_underside_eV": 5.912, "vacuum_level_change_on_adding_sheet_eV": -0.711, "rigid_work_of_separation_J_per_m2": 0.303, "spacing_between_outer_planes_A": 3.26}, "largest_force_eV_per_A": 0.028, "structure_from_learned_potential": {"cell_A": [[-2.892, 10.018, 0.0], [-7.23, -7.513, 0.0], [0.0, 0.0, 32.836]], "symbols": ["W", "N", "Si", "N", "N", "Si", "N", "W", "N", "Si", "N", "N", "Si", "N", "W", "N", "Si", "N", "N", "Si", "N", "W", "N", "Si", "N", "N", "Si", "N", "W", "N", "Si", "N", "N", "Si", "N", "W", "N", "Si", "N", "N", "Si", "N", "W", "N", "Si", "N", "N", "Si", "N", "W", "N", "Si", "N", "N", "Si", "N", "W", "N", "Si", "N", "N", "Si", "N", "W", "N", "Si", "N", "N", "Si", "N", "W", "N", "Si", "N", "N", "Si", "N", "W", "N", "Si", "N", "N", "Si", "N", "W", "N", "Si", "N", "N", "Si", "N", "S", "S", "S", "S", "S", "S", "S", "S", "S", "Ti", "Ti", "Ti", "Ti", "Ti", "Ti", "Ti", "Ti", "Ti", "S", "S", "S", "S", "S", "S", "S", "S", "S", "S", "S", "S", "S", "S", "S", "S", "S", "S", "Ti", "Ti", "Ti", "Ti", "Ti", "Ti", "Ti", "Ti", "Ti", "S", "S", "S", "S", "S", "S", "S", "S", "S"], "positions_A": [[-9.16, 0.946, 22.332], [-9.16, 2.616, 23.6], [-9.16, 2.613, 25.325], [-7.714, 1.779, 25.834], [-9.161, 2.615, 21.062], [-9.163, 2.616, 19.324], [-7.718, 1.781, 18.844], [-10.605, 3.45, 22.328], [-10.605, 5.119, 23.599], [-10.606, 5.117, 25.324], [-9.16, 4.283, 25.833], [-10.606, 5.12, 21.06], [-10.604, 5.121, 19.32], [-9.161, 4.284, 18.835], [-12.051, 5.953, 22.33], [-12.052, 7.623, 23.602], [-12.052, 7.622, 25.327], [-10.605, 6.787, 25.834], [-12.05, 7.623, 21.068], [-12.046, 7.623, 19.333], [-10.601, 6.795, 18.843], [-7.714, 3.45, 22.326], [-7.714, 5.119, 23.597], [-7.714, 5.117, 25.322], [-6.269, 4.283, 25.833], [-7.713, 5.119, 21.055], [-7.712, 5.119, 19.312], [-6.263, 4.282, 18.836], [-9.159, 5.954, 22.325], [-9.159, 7.623, 23.599], [-9.16, 7.621, 25.324], [-7.714, 6.787, 25.833], [-9.158, 7.625, 21.061], [-9.154, 7.628, 19.322], [-7.71, 6.791, 18.835], [-10.604, 8.458, 22.331], [-10.606, 10.128, 23.602], [-10.606, 10.126, 25.327], [-9.16, 9.291, 25.834], [-10.604, 10.13, 21.068], [-10.604, 10.132, 19.333], [-9.159, 9.3, 18.844], [-6.268, 5.954, 22.326], [-6.269, 7.623, 23.599], [-6.268, 7.621, 25.324], [-4.822, 6.787, 25.835], [-6.267, 7.624, 21.061], [-6.264, 7.622, 19.322], [-4.816, 6.783, 18.846], [-7.713, 8.458, 22.328], [-7.714, 10.128, 23.6], [-7.714, 10.126, 25.325], [-6.268, 9.292, 25.834], [-7.712, 10.129, 21.063], [-7.71, 10.13, 19.324], [-6.266, 9.292, 18.838], [-9.159, 10.964, 22.33], [-9.16, 12.633, 23.6], [-9.16, 12.631, 25.325], [-7.714, 11.796, 25.834], [-9.159, 12.632, 21.061], [-9.158, 12.631, 19.322], [-7.711, 11.799, 18.838], [-3.376, 5.953, 22.332], [-3.377, 7.624, 23.602], [-3.377, 7.622, 25.327], [-1.93, 6.787, 25.836], [-3.377, 7.624, 21.069], [-3.376, 7.622, 19.334], [-1.928, 6.79, 18.858], [-4.822, 8.458, 22.33], [-4.822, 10.128, 23.6], [-4.822, 10.126, 25.325], [-3.376, 9.292, 25.835], [-4.822, 10.128, 21.063], [-4.822, 10.128, 19.325], [-3.379, 9.288, 18.846], [-6.267, 10.963, 22.33], [-6.268, 12.632, 23.601], [-6.268, 12.63, 25.326], [-4.822, 11.796, 25.834], [-6.267, 12.632, 21.063], [-6.265, 12.631, 19.325], [-4.82, 11.797, 18.838], [-7.713, 13.467, 22.329], [-7.715, 15.137, 23.6], [-7.715, 15.135, 25.325], [-6.268, 14.301, 25.835], [-7.713, 15.135, 21.063], [-7.709, 15.132, 19.325], [-6.259, 14.301, 18.845], [-1.93, 6.707, 15.565], [-4.345, 4.206, 15.569], [-0.968, 3.362, 15.571], [-6.741, 1.699, 15.569], [-3.376, 0.865, 15.572], [0.005, 0.034, 15.569], [-5.786, -1.646, 15.572], [-5.308, 7.55, 15.57], [-7.713, 5.039, 15.575], [-2.414, 4.753, 14.184], [-4.821, 2.245, 14.18], [-1.444, 1.42, 14.182], [-7.226, -0.26, 14.184], [-3.85, -1.09, 14.182], [-3.371, 8.098, 14.184], [-6.263, -3.594, 14.183], [-5.784, 5.588, 14.182], [-8.191, 3.085, 14.182], [-7.713, -2.199, 12.804], [-2.891, 2.812, 12.802], [-6.746, -5.537, 12.802], [-5.303, 0.306, 12.802], [-1.928, -0.528, 12.803], [-8.674, 1.141, 12.804], [-4.34, -3.033, 12.802], [-3.856, 6.152, 12.805], [-6.266, 3.648, 12.801], [-1.928, 6.678, 9.766], [-4.338, 4.174, 9.766], [-0.964, 3.339, 9.766], [-6.748, 1.67, 9.766], [-3.374, 0.835, 9.766], [0.0, 0.0, 9.766], [-5.784, -1.67, 9.766], [-5.302, 7.513, 9.766], [-7.712, 5.009, 9.766], [-2.41, 4.731, 8.383], [-4.82, 2.226, 8.383], [-1.446, 1.391, 8.383], [-7.23, -0.278, 8.383], [-3.856, -1.113, 8.383], [-3.374, 8.07, 8.383], [-6.266, -3.618, 8.383], [-5.784, 5.565, 8.383], [-8.194, 3.061, 8.383], [-7.712, -2.226, 7.0], [-2.892, 2.783, 7.0], [-6.748, -5.565, 7.0], [-5.302, 0.278, 7.0], [-1.928, -0.556, 7.0], [-8.676, 1.113, 7.0], [-4.338, -3.061, 7.0], [-3.856, 6.122, 7.0], [-6.266, 3.618, 7.0]]}, "structure_after_dft": {"cell_A": [[-2.892, 10.018, 0.0], [-7.23, -7.513, 0.0], [0.0, 0.0, 32.836]], "symbols": ["W", "N", "Si", "N", "N", "Si", "N", "W", "N", "Si", "N", "N", "Si", "N", "W", "N", "Si", "N", "N", "Si", "N", "W", "N", "Si", "N", "N", "Si", "N", "W", "N", "Si", "N", "N", "Si", "N", "W", "N", "Si", "N", "N", "Si", "N", "W", "N", "Si", "N", "N", "Si", "N", "W", "N", "Si", "N", "N", "Si", "N", "W", "N", "Si", "N", "N", "Si", "N", "W", "N", "Si", "N", "N", "Si", "N", "W", "N", "Si", "N", "N", "Si", "N", "W", "N", "Si", "N", "N", "Si", "N", "W", "N", "Si", "N", "N", "Si", "N", "S", "S", "S", "S", "S", "S", "S", "S", "S", "Ti", "Ti", "Ti", "Ti", "Ti", "Ti", "Ti", "Ti", "Ti", "S", "S", "S", "S", "S", "S", "S", "S", "S", "S", "S", "S", "S", "S", "S", "S", "S", "S", "Ti", "Ti", "Ti", "Ti", "Ti", "Ti", "Ti", "Ti", "Ti", "S", "S", "S", "S", "S", "S", "S", "S", "S"], "positions_A": [[-9.167, 0.937, 22.289], [-9.167, 2.607, 23.536], [-9.166, 2.607, 25.27], [-7.72, 1.772, 25.764], [-9.168, 2.606, 21.038], [-9.171, 2.605, 19.3], [-7.726, 1.771, 18.82], [-10.613, 3.441, 22.286], [-10.612, 5.11, 23.535], [-10.612, 5.111, 25.269], [-9.166, 4.276, 25.763], [-10.613, 5.11, 21.035], [-10.614, 5.11, 19.297], [-9.17, 4.274, 18.811], [-12.058, 5.945, 22.287], [-12.058, 7.614, 23.538], [-12.058, 7.615, 25.271], [-10.612, 6.78, 25.764], [-12.058, 7.614, 21.042], [-12.057, 7.614, 19.307], [-10.612, 6.783, 18.819], [-7.721, 3.441, 22.284], [-7.721, 5.11, 23.534], [-7.72, 5.111, 25.268], [-6.275, 4.276, 25.763], [-7.721, 5.11, 21.032], [-7.722, 5.109, 19.292], [-6.274, 4.273, 18.812], [-9.166, 5.945, 22.284], [-9.166, 7.614, 23.536], [-9.166, 7.615, 25.269], [-7.72, 6.78, 25.763], [-9.166, 7.616, 21.037], [-9.166, 7.617, 19.298], [-7.721, 6.78, 18.811], [-10.612, 8.45, 22.288], [-10.612, 10.119, 23.538], [-10.612, 10.12, 25.271], [-9.166, 9.284, 25.764], [-10.612, 10.12, 21.042], [-10.614, 10.12, 19.307], [-9.17, 9.288, 18.82], [-6.275, 5.945, 22.284], [-6.275, 7.614, 23.536], [-6.274, 7.615, 25.269], [-4.829, 6.78, 25.764], [-6.274, 7.615, 21.036], [-6.275, 7.612, 19.298], [-4.827, 6.775, 18.822], [-7.72, 8.45, 22.286], [-7.72, 10.119, 23.536], [-7.72, 10.119, 25.27], [-6.274, 9.284, 25.764], [-7.72, 10.12, 21.037], [-7.721, 10.12, 19.299], [-6.277, 9.282, 18.814], [-9.166, 10.954, 22.287], [-9.167, 12.624, 23.536], [-9.166, 12.624, 25.269], [-7.72, 11.789, 25.764], [-9.166, 12.623, 21.036], [-9.168, 12.622, 19.298], [-7.721, 11.789, 18.813], [-3.383, 5.944, 22.289], [-3.383, 7.615, 23.538], [-3.382, 7.615, 25.271], [-1.936, 6.78, 25.765], [-3.384, 7.614, 21.044], [-3.385, 7.612, 19.308], [-1.938, 6.78, 18.832], [-4.829, 8.45, 22.287], [-4.829, 10.119, 23.536], [-4.828, 10.12, 25.27], [-3.382, 9.285, 25.764], [-4.83, 10.119, 21.038], [-4.832, 10.117, 19.3], [-3.387, 9.279, 18.823], [-6.275, 10.954, 22.287], [-6.275, 12.623, 23.536], [-6.274, 12.624, 25.27], [-4.828, 11.789, 25.764], [-6.274, 12.623, 21.037], [-6.275, 12.622, 19.3], [-4.83, 11.787, 18.814], [-7.721, 13.458, 22.286], [-7.722, 15.127, 23.536], [-7.72, 15.128, 25.27], [-6.275, 14.294, 25.764], [-7.72, 15.126, 21.038], [-7.72, 15.124, 19.301], [-6.271, 14.292, 18.822], [-1.928, 6.685, 15.546], [-4.344, 4.185, 15.558], [-0.97, 3.342, 15.56], [-6.74, 1.674, 15.558], [-3.373, 0.844, 15.56], [0.007, 0.012, 15.558], [-5.784, -1.667, 15.56], [-5.304, 7.531, 15.558], [-7.711, 5.017, 15.567], [-2.407, 4.74, 14.17], [-4.826, 2.229, 14.174], [-1.449, 1.412, 14.173], [-7.227, -0.266, 14.17], [-3.846, -1.107, 14.174], [-3.378, 8.077, 14.17], [-6.256, -3.601, 14.177], [-5.784, 5.56, 14.175], [-8.207, 3.073, 14.175], [-7.709, -2.221, 12.798], [-2.889, 2.789, 12.796], [-6.745, -5.559, 12.799], [-5.302, 0.289, 12.796], [-1.93, -0.55, 12.796], [-8.674, 1.124, 12.798], [-4.342, -3.054, 12.799], [-3.858, 6.13, 12.798], [-6.264, 3.63, 12.798], [-1.928, 6.678, 9.87], [-4.338, 4.174, 9.87], [-0.964, 3.339, 9.87], [-6.748, 1.67, 9.87], [-3.374, 0.835, 9.87], [0.0, 0.0, 9.87], [-5.784, -1.67, 9.87], [-5.302, 7.513, 9.87], [-7.712, 5.009, 9.87], [-2.41, 4.731, 8.49], [-4.82, 2.226, 8.49], [-1.446, 1.391, 8.49], [-7.23, -0.278, 8.49], [-3.856, -1.113, 8.49], [-3.374, 8.07, 8.49], [-6.266, -3.618, 8.49], [-5.784, 5.565, 8.49], [-8.194, 3.061, 8.49], [-7.712, -2.226, 7.109], [-2.892, 2.783, 7.109], [-6.748, -5.565, 7.109], [-5.302, 0.278, 7.109], [-1.928, -0.556, 7.109], [-8.676, 1.113, 7.109], [-4.338, -3.061, 7.109], [-3.856, 6.122, 7.109], [-6.266, 3.618, 7.109]]}}], "notes_on_the_results": {"notes": ["in the slab's own method the sheet's valence edge lies at −0.01 eV from the Fermi level, so with 0.1 eV of smearing holes enter that band and hold the Fermi level there; the hole barrier uses HSE06's edge with its spin–orbit shift, which lies at −0.33 eV from that one"]}, "run_times": ["starting structure from the learned potential PET-MAD, 2 runs (46 to 145 atoms): 36 to 61 s each on 16 vCPUs (Intel Xeon).", "r²SCAN+rVV10 relaxation in our DFT code (46 atoms): 105 s on 16 vCPUs (Intel Xeon).", "r²SCAN+rVV10 single point in our DFT code (46 atoms): 117 s on 16 vCPUs (AMD EPYC).", "r²SCAN+rVV10 single points on the whole and its two parts in our DFT code (46 atoms): 81 s on 16 vCPUs (AMD EPYC).", "r²SCAN+rVV10 relaxation in our DFT code (145 atoms): 600 s on 60 vCPUs (Intel Xeon).", "r²SCAN+rVV10 single point in our DFT code (145 atoms): 413 s on 60 vCPUs (Intel Xeon).", "r²SCAN+rVV10 single points on the whole and its two parts in our DFT code (145 atoms): 196 s on 60 vCPUs (AMD EPYC)."]}